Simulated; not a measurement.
{"formula": "Na3Sr3Bi2Sb", "space_group": "P-62m", "property": "Bader charges", "method": {"name": "r²SCAN+rVV10, with Bader's analysis of the density", "program": "our DFT code", "known_error": "In our tests on over 100 crystals, our DFT code's and VASP's mean charges of an element differed by 0.01 e in the median, and by about 0.3 e at most, in perchlorates, where our DFT code's match a calculation with all the electrons."}, "notes": ["A Bader charge is not an oxidation state: in a salt it's usually smaller, and in an alloy it also counts how the atoms share the space.", "Our own script averages the atoms' charges, and gives any maximum of the density on a bond between two like atoms of a non-metal or metalloid to those atoms.", "The values leave out spin–orbit coupling.", "The remaining notes are on the crystal's structure and ground state.", "The ground state's two gaps alone don't show whether spin–orbit coupling has inverted the bands.", "Without spin–orbit coupling, the gap in r²SCAN+rVV10 of a compound of Pb, Bi or Po can be far wider than the real one, as it is in PbTe and Bi₂Te₃.", "With spin–orbit coupling a gap in r²SCAN+rVV10 is usually too narrow, unless the bands are inverted, so it needn't be nearer the real one than the gap without."], "values": {"mean_charges_e": {"Na": 0.77, "Sr": 1.37, "Bi": -2.11, "Sb": -2.2}, "mean_basin_volumes_Å3": {"Na": 10.6, "Sr": 23.4, "Bi": 62.6, "Sb": 65.6}}, "structure": {"cell": {"a": 8.302, "c": 4.904}, "sites": [["Na", "3f", 0.2383, 0, 0], ["Sr", "3g", 0.5854, 0, 0.5], ["Bi", "2c", "1/3", "2/3", 0], ["Sb", "1b", 0, 0, 0.5]], "relaxed_in": "r²SCAN+rVV10", "starting_structure": "a calculated one from the Open Quantum Materials Database"}, "ground_state": {"method": "r²SCAN+rVV10", "program": "our DFT code", "energy_above_hull_meV_per_atom": 2, "magnetic_order": "none"}, "run_times": {"this_property": ["Our DFT code, r²SCAN+rVV10 single point with Bader charges (9 atoms, 200 k-points): 37 s on 4 vCPUs (Intel Xeon)."]}}